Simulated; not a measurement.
{"series": "Capture at the levels of La_Al–Y_Al in α-Al₂O₃", "what_changes": "the charge", "about": "These values are gathered from the members' own records, and the series may have further members that aren't given here. A pair of members is compared in the methods that have both. The methods disagree on it if two put it in opposite orders, each by more than any stated margin, and it's otherwise too close to tell if one is within that margin. Signs are counted likewise. A percentage is null where the mean size is within the margin. Agreement between methods doesn't show that they're right.", "quantities": [{"quantity": "the level above the valence band, in eV", "methods_and_checks": ["DFT, in supercells of 120 to 224 sites, with the screened hybrid HSE06, r²SCAN with 1/ε∞ of exact exchange (DD-r²SCAN), the middle-range hybrid HISS and plain r²SCAN. Each has its own band edges and its own curves, along the line between the two charges' minima. A small v is a vacancy. HSE06's levels passed their lab check, missing 55 measured ones, mostly in Si, Ge and GaN, by 0.13 eV on average (10% of the gap), while HISS's and r²SCAN's failed it. HSE06's differences within a host missed by 0.14 eV, nearly their own mean size, its only three in oxides were about 0.4 eV too shallow, and no gate oxide or silicon nitride was checked."], "members": [{"member": "(+2/+1)", "note": "Its own record has further notes. It's outside the gap in r²SCAN.", "HSE06": 0.47, "DD-r²SCAN": 1.47, "HISS": 0.93, "r²SCAN": -0.13}, {"member": "(+1/0)", "HSE06": 0.95, "DD-r²SCAN": 1.88, "HISS": 1.34, "r²SCAN": 0.45}, {"member": "(0/-1)", "HSE06": 7.92, "DD-r²SCAN": 9.05, "HISS": 8.69, "r²SCAN": 7.05}, {"member": "(-1/-2)", "note": "Its own record has further notes. It's outside the gap in r²SCAN.", "HSE06": 7.99, "DD-r²SCAN": 9.27, "HISS": 8.82, "r²SCAN": 7.3}], "agreement": {"margin": 0.03, "all methods": {"on_each_member's_sign": {"agree": 3}, "on_each_pair's_order": {"agree": 6, "disagree": 0}}, "DD-r²SCAN against HSE06": {"on_each_member's_sign": {"agree": 4, "disagree": 0}, "on_each_pair's_order": {"agree": 6, "disagree": 0}, "mean_difference": 1.08, "mean_absolute_difference_as_percent_of_the_mean_size": 25.0, "mean_absolute_difference_in_changes_between_members_as_percent_of_their_mean_size": 4.0}, "HISS against HSE06": {"on_each_member's_sign": {"agree": 4, "disagree": 0}, "on_each_pair's_order": {"agree": 6, "disagree": 0}, "mean_difference": 0.612, "mean_absolute_difference_as_percent_of_the_mean_size": 14.1, "mean_absolute_difference_in_changes_between_members_as_percent_of_their_mean_size": 5.5}, "r²SCAN against HSE06": {"on_each_member's_sign": {"agree": 3}, "on_each_pair's_order": {"agree": 6, "disagree": 0}, "mean_difference": -0.665, "mean_absolute_difference_as_percent_of_the_mean_size": 15.3, "mean_absolute_difference_in_changes_between_members_as_percent_of_their_mean_size": 4.1}}}, {"quantity": "the mean of the two charges' relaxation energies, in eV", "methods_and_checks": ["DFT, in supercells of 120 to 224 sites, with the screened hybrid HSE06, r²SCAN with 1/ε∞ of exact exchange (DD-r²SCAN), the middle-range hybrid HISS and plain r²SCAN. Each has its own band edges and its own curves, along the line between the two charges' minima. A small v is a vacancy. These missed their lab check: 20 in HSE06, mostly in GaN, were too large by 0.17 eV on average (53% of their mean), as an offset and not a factor, though changes within a host were good to 28%."], "members": [{"member": "(+2/+1)", "note": "Its own record has further notes. HSE06's and r²SCAN's rest on an extended curve.", "HSE06": 1.43, "DD-r²SCAN": 1.69, "HISS": 1.66, "r²SCAN": 0.58}, {"member": "(+1/0)", "HSE06": 1.29, "DD-r²SCAN": 1.59, "HISS": 1.58, "r²SCAN": 0.75}, {"member": "(0/-1)", "note": "HSE06's, DD-r²SCAN's, HISS's and r²SCAN's rest on an extended curve.", "HSE06": 1.47, "DD-r²SCAN": 1.61, "HISS": 1.59, "r²SCAN": 1.38}, {"member": "(-1/-2)", "note": "Its own record has further notes. HSE06's rests on an extended curve. In r²SCAN the relaxation energy of La_Al–Y_Al(-2) is from a calculated point that the curves leave out, where the carrier has partly spread.", "HSE06": 1.75, "DD-r²SCAN": 1.89, "HISS": 1.91, "r²SCAN": 1.57}], "agreement": {"margin": 0.03, "all methods": {"on_each_member's_sign": {"agree": 4, "disagree": 0}, "on_each_pair's_order": {"agree": 3}}, "DD-r²SCAN against HSE06": {"on_each_member's_sign": {"agree": 4, "disagree": 0}, "on_each_pair's_order": {"agree": 4}, "mean_difference": 0.21, "mean_absolute_difference_as_percent_of_the_mean_size": 14.1, "mean_absolute_difference_in_changes_between_members_as_percent_of_their_mean_size": 42.3}, "HISS against HSE06": {"on_each_member's_sign": {"agree": 4, "disagree": 0}, "on_each_pair's_order": {"agree": 4}, "mean_difference": 0.2, "mean_absolute_difference_as_percent_of_the_mean_size": 13.5, "mean_absolute_difference_in_changes_between_members_as_percent_of_their_mean_size": 40.8}, "r²SCAN against HSE06": {"on_each_member's_sign": {"agree": 4, "disagree": 0}, "on_each_pair's_order": {"agree": 5}, "mean_difference": -0.415, "mean_absolute_difference_as_percent_of_the_mean_size": 27.9, "mean_absolute_difference_in_changes_between_members_as_percent_of_their_mean_size": 185.9}}}, {"quantity": "the classical barrier to capturing an electron, in eV, where the level is in the gap and the curves give one under 2.5", "methods_and_checks": ["DFT, in supercells of 120 to 224 sites, with the screened hybrid HSE06, r²SCAN with 1/ε∞ of exact exchange (DD-r²SCAN), the middle-range hybrid HISS and plain r²SCAN. Each has its own band edges and its own curves, along the line between the two charges' minima. A small v is a vacancy. These missed their lab check: half of 16 in HSE06 were 0.12 to 2.3 eV where the measured activation energy is under 0.09, so a high one doesn't show that the real capture is slow."], "members": [{"member": "(+2/+1)", "note": "Its own record has further notes. HSE06's is over 2.5."}, {"member": "(+1/0)", "note": "HSE06's is over 2.5."}, {"member": "(0/-1)", "note": "HSE06's, DD-r²SCAN's and r²SCAN's rest on an extended curve.", "DD-r²SCAN": 0.05}, {"member": "(-1/-2)", "note": "Its own record has further notes."}]}, {"quantity": "the classical barrier to capturing a hole, in eV, where the level is in the gap and the curves give one under 2.5", "methods_and_checks": ["DFT, in supercells of 120 to 224 sites, with the screened hybrid HSE06, r²SCAN with 1/ε∞ of exact exchange (DD-r²SCAN), the middle-range hybrid HISS and plain r²SCAN. Each has its own band edges and its own curves, along the line between the two charges' minima. A small v is a vacancy. These missed their lab check: half of 16 in HSE06 were 0.12 to 2.3 eV where the measured activation energy is under 0.09, so a high one doesn't show that the real capture is slow."], "members": [{"member": "(+2/+1)", "note": "Its own record has further notes. HSE06's, DD-r²SCAN's and HISS's rest on an extended curve.", "DD-r²SCAN": 0.0, "HISS": 0.08}, {"member": "(+1/0)", "note": "DD-r²SCAN's and HISS's rest on an extended curve.", "HSE06": 0.0, "HISS": 0.0, "r²SCAN": 0.02}, {"member": "(0/-1)", "note": "HSE06's is over 2.5."}, {"member": "(-1/-2)", "note": "Its own record has further notes. HSE06's is over 2.5."}]}]}